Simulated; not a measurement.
{"formula": "Y2Zn6Ge3", "space_group": "P-62m", "property": "plasma frequency and Fermi velocity", "method": {"name": "r²SCAN", "program": "The DFT code and BoltzTraP2 26.3.1", "known_error": "In our tests on 28 metals, its plasma frequencies missed the measured ones by 13% in the median and were mostly too high, most of all in the magnets Fe and FeSn, at 1.7 and 2.6 times the measured."}, "notes": ["BoltzTraP2 interpolated the bands from 228 irreducible k-points. The sums over the Fermi surface are at 300 K, without spin–orbit coupling. The plasma frequency is Drude's, unscreened. All electrons are taken to have one mean free path λ, which isn't calculated. Correlations that make electrons heavier are left out."], "values": {"plasma_frequency_eV": 2.2, "rms_fermi_velocity_1e5_m_per_s": 4.64, "resistivity_times_mean_free_path_1e-16_ohm_m2": 49.6, "lowest_plasma_frequency_eV": 2.01, "highest_plasma_frequency_eV": 2.54, "resistivity_times_mean_free_path_along_best_axis_1e-16_ohm_m2": 38.4, "resistivity_times_mean_free_path_along_worst_axis_1e-16_ohm_m2": 58.0}, "structure": {"cell": {"a": 7.529, "c": 3.988}, "sites": [["Y", "2c", "1/3", "2/3", 0], ["Zn", "3f", 0.1901, 0, 0], ["Zn", "3g", 0.7142, 0, 0.5], ["Ge", "3g", 0.3869, 0, 0.5]], "relaxed_in": "r²SCAN", "starting_structure": "a calculated one from the Alexandria database"}, "ground_state": {"method": "r²SCAN", "program": "dft", "energy_above_hull_meV_per_atom": 12, "magnetic_order": "none"}, "notes_on_the_results": {"notes": ["The plasma frequency is 2.01 eV in the ab plane and 2.54 along c, with a root mean square of 2.20. On their own k-mesh, these sums have 0.15 states per eV and atom at the Fermi level.", "The resistivity times λ is 58.0 × 10⁻¹⁶ Ω m² in the ab plane and 38.4 along c, with a harmonic mean of 49.6."]}, "run_times": {"this_property": ["r²SCAN single point with band energies (11 atoms, 270 k-points, bands at 49 k-points): 28 s on 4 vCPUs (AMD EPYC).", "r²SCAN single point with band energies, 4 runs (11 atoms, 270 k-points): from 11 s (bands at 108 k-points) to 35 s (bands at 320 k-points) on 16 vCPUs (AMD EPYC), summing to 96 s.", "BoltzTraP2, band interpolation and Boltzmann transport, 3 runs (11 atoms, 3 bands): from 4 s (49 irreducible k-points) to 5 s (108 irreducible k-points) on 4 vCPUs (AMD EPYC), summing to 13 s.", "Together these used 28 vCPU-minutes."]}}